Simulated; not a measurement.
{"formula": "BiBr11", "space_group": "P-1", "property": "Bader charges", "method": {"name": "r²SCAN+rVV10, with Bader's analysis of the density", "program": "our DFT code", "known_error": "In our tests on over 100 crystals, our DFT code's and VASP's mean charges of an element differed by 0.01 e in the median, and by about 0.3 e at most, in perchlorates, where our DFT code's match a calculation with all the electrons."}, "notes": ["Sites are numbered by element in the order of the structure's list, and are given only where an element's atoms differ by 0.05 e or more.", "A Bader charge is not an oxidation state: in a salt it's usually smaller, and in an alloy it also counts how the atoms share the space.", "Our own script averages the atoms' charges, and gives any maximum of the density on a bond between two like atoms of a non-metal or metalloid to those atoms.", "The values leave out spin–orbit coupling.", "The remaining notes are on the crystal's structure and ground state.", "The gap of a halide in r²SCAN+rVV10 is typically 25 to 35% too narrow, by our tests.", "With spin–orbit coupling a gap in r²SCAN+rVV10 is usually too narrow, so it needn't be nearer the real one than the gap without."], "caution": "The crystal's structure or ground state is in some doubt; see the notes after the results.", "structure": {"cell": {"a": 7.37, "b": 8.379, "c": 7.978, "alpha": 61.83, "beta": 86.26, "gamma": 82.16}, "sites": [["Bi", "1a", 0, 0, 0], ["Br", "1f", 0.5, 0, 0.5], ["Br", "2i", 0.0278, 0.2578, 0.1243], ["Br", "2i", 0.0608, 0.7329, 0.3902], ["Br", "2i", 0.3124, 0.5294, 0.321], ["Br", "2i", 0.3633, 0.0911, 0.0269], ["Br", "2i", 0.4328, 0.6762, 0.7364]], "relaxed_in": "r²SCAN+rVV10", "starting_structure": "a calculated one from the Alexandria database"}, "values": {"mean_charges_e": {"Bi": 1.5, "Br": -0.14}, "charges_of_unlike_sites_e": {"Br1": 0.03, "Br2": -0.4, "Br3": -0.27, "Br4": 0.03, "Br5": -0.09, "Br6": -0.04}, "mean_basin_volumes_Å3": {"Bi": 23.9, "Br": 35.8}}, "ground_state": {"method": "r²SCAN+rVV10", "program": "our DFT code", "energy_above_hull_meV_per_atom": 97, "magnetic_order": "none"}, "notes_on_the_results": {"notes": ["The basins leave out 3% of the cell, where the density is under 0.001 electrons per bohr³.", "The remaining notes are on the crystal's structure and ground state.", "The crystal's relaxation moved far from the starting structure."]}, "run_times": {"this_property": ["Our DFT code, r²SCAN+rVV10 single point with Bader charges (12 atoms, 120 k-points): 26 s on 16 vCPUs (Intel Xeon)."]}}